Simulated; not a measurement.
{"formula": "Cu3TaTe3S", "space_group": "R3m", "property": "piezoelectric response", "method": {"name": "r²SCAN+rVV10, from the Berry phases and stresses of strained cells, the Born charges and the vibrations at Γ, at 0 K, with the response to a field in r²SCAN", "program": "dft", "known_error": "In our tests of r²SCAN on three crystals like wurtzite, d₃₃ was 2 to 20% from the measured one, and a soft crystal's coefficients, or those whose electrons' and atoms' parts largely cancel, can be much further off."}, "notes": ["The coefficients are the independent ones of one domain, in Voigt's notation, with x along a and y in the plane of a and b. e is for a held strain, and d for a free crystal. Both change sign in the inverted crystal.", "The values leave out spin–orbit coupling.", "The remaining notes are on the crystal's structure and ground state.", "r²SCAN+rVV10 puts Cu's and Ag's filled d levels too high, so such a compound's gap is typically 0.6 to 1.1 eV too narrow, and can close."], "structure": {"cell": {"a": 8.12, "c": 10.245}, "sites": [["Cu", "9b", 0.161, 0.839, 0], ["Ta", "3a", 0, 0, 0.1705], ["Te", "9b", 0.1776, 0.8224, 0.2544], ["S", "3a", 0, 0, 0.9452]], "relaxed_in": "r²SCAN+rVV10", "starting_structure": "a calculated one, made by putting other elements into a structure from the Materials Project or the Crystallography Open Database and relaxing it with the learned potential PET-OMat"}, "values": {"largest_longitudinal_e_C_per_m2": 0.19, "largest_longitudinal_d_pC_per_N": 3.6, "largest_shear_d_pC_per_N": 4.6, "size_of_hydrostatic_d_pC_per_N": 1.9, "largest_longitudinal_g_mV_m_per_N": 50.1, "largest_thickness_coupling_k2_percent": 0.8, "largest_shear_thickness_coupling_k2_percent": 0.7, "largest_clamped_film_e31f_C_per_m2": 0.15, "largest_harvesting_figure_GPa": 0.3, "e_C_per_m2": {"e15": 0.08, "e22": 0.04, "e31": 0.03, "e33": -0.19}, "d_pC_per_N": {"d15": 3.5, "d22": 0.9, "d31": 0.9, "d33": -3.6}, "elastic_constants_GPa": {"C11": 85.7, "C12": 28.3, "C13": 20.1, "C33": 62.9, "C44": 24.2, "C14": 1.2}}, "ground_state": {"method": "r²SCAN+rVV10", "program": "dft", "energy_above_hull_meV_per_atom": 18, "magnetic_order": "none"}, "notes_on_the_results": {"notes": ["The longitudinal e is largest in size along c, at −0.19 C/m². Of that, +0.10 comes from the electrons with the atoms held, and −0.29 from the atoms' shifts, to which the vibration at 398 cm⁻¹ (86% S and 13% Ta, by kinetic energy) gives −0.36.", "A plate's most nearly longitudinal thickness vibration has a coupling k² of up to 0.8%, with the plate's normal along c. Along it, the static permittivity with the cell held is 8.0, and the stiffness against stretching is 63 GPa. A shear thickness vibration's k² is up to 0.7%, with the normal along (x, y, z) = (0.00, 0.51, 0.86). Its motion is along (x, y, z) = (0.00, 0.82, −0.57), with an e of 0.12 C/m² in size and a stiffness at zero field of 25.6 GPa. The static permittivity along that normal is 8.2.", "In a film that its substrate holds in the plane, the transverse coefficient e₃₁,f, which is the charge on its faces for a stretch in the plane, is up to 0.15 C/m² in size, with the film's normal along (x, y, z) = (0.83, 0.00, 0.56). With that normal, e₃₁,f is −0.15 C/m² for a stretch along (x, y, z) = (−0.55, −0.12, 0.83), against 0.00 for one across that. Of the −0.15, +0.07 comes from the electrons with the atoms held, and −0.22 from the atoms' shifts, to which the vibration at 398 cm⁻¹ (86% S and 13% Ta, by kinetic energy) gives −0.13. The harvesting figure e₃₁,f²/ε is up to 0.30 GPa, with the normal along (x, y, z) = (0.83, 0.00, 0.56), where the film's relative permittivity is 8.5.", "In size, the largest longitudinal d is 3.6 pC/N, along c. The largest voltage coefficient g of a plate with electrodes on its faces, which is d over the free crystal's permittivity, both along its normal, is 50.1 mV m/N, along c. The largest shear coefficient of any cut is 4.6 pC/N in size, with the field along (x, y, z) = (0.00, 0.53, 0.85), and the shear in a plane that contains the field. The hydrostatic coefficient, which is the polarisation that an equal pressure on all sides gives, is 1.9 pC/N in size. For a field along the polar axis, in whichever sense gives the larger result, the least of the three principal strain coefficients is −0.9 pC/N."]}, "run_times": {"this_property": ["r²SCAN+rVV10 finite-difference Γ-point phonons with their ground state (8 atoms, 108 k-points): 46 s on 16 vCPUs (AMD EPYC).", "r²SCAN DFPT permittivity and Born charges with their ground state (8 atoms, 108 k-points, further k-points of its own for the field's response): 17 s on 16 vCPUs (AMD EPYC).", "r²SCAN+rVV10 single point with Berry-phase polarisation, 5 runs (8 atoms, 6×6×6 k-mesh): 30 to 56 s each on 4 vCPUs (Intel Xeon), summing to 4.2 min.", "Together these used 34 vCPU-minutes."]}}